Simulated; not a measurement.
{"formula": "C15H12Cl4N4S4", "space_group": "C2/c", "property": "orbital make-up of the electronic states", "method": {"name": "r²SCAN+rVV10, with Löwdin's projections of the states", "program": "our DFT code", "known_error": "In our tests on 61 crystals, our DFT code and VASP agreed within 0.05 eV on a centre and 1 point on a share nine times in ten, but another choice of orbitals often changes a share by 10 to 60% of itself, and typically moves a centre by 0.1 eV, or by 0.3 for an early metal's d and 0.7 for a metal's p."}, "notes": ["Our DFT code projects the states on free atoms' orbitals, made orthogonal by Löwdin's method, and our own script averages over energy, so counts and shares are approximate.", "A shell's centre is the mean energy of the middle 80% of its filled states, over all its element's atoms, and its marks are the means around their 10% and 90% points. Its count includes its share of the bonds, so a formally empty shell has one too.", "Energies are from the valence-band top, and states are counted down to −12 eV. A shell may have gaps between its marks, so its centre is a mean and needn't be a level. Weight in a distant band can pull a mark far out, and the centre too.", "The shares of the highest filled and the lowest empty state are means over any states that are degenerate with them. Those within 0.3 eV can differ, since a flatter band nearby can outweigh that state.", "The rest of the states lies in shells that aren't named, such as most elements' outer s, or in no orbital, as between the atoms."], "caution": "Some of these results are doubtful; see the notes after them.", "values": {"filled_shells": {"C 2p": {"electrons_per_atom": 2.8, "centre_eV": -4.58, "lower_mark_eV": -9.3, "upper_mark_eV": -0.7}, "H 1s": {"electrons_per_atom": 0.7, "centre_eV": -5.48, "lower_mark_eV": -9.8, "upper_mark_eV": -2.6}, "N 2p": {"electrons_per_atom": 3.6, "centre_eV": -4.26, "lower_mark_eV": -10.0, "upper_mark_eV": -1.5}, "S 3p": {"electrons_per_atom": 3.3, "centre_eV": -4.53, "lower_mark_eV": -8.9, "upper_mark_eV": -1.8}, "Cl 3p": {"electrons_per_atom": 5.4, "centre_eV": -1.71, "lower_mark_eV": -5.1, "upper_mark_eV": -0.5}}, "shares_within_0.3_eV_of_the_valence_band_top_percent": {"Cl 3p": 41, "C 2p": 33, "S 3p": 15, "N 2p": 9, "the rest": 2}, "shares_within_0.3_eV_of_the_conduction_band_bottom_percent": {"S 3p": 57, "N 2p": 32, "Cl 3p": 8, "C 2p": 1, "the rest": 3}, "shares_of_the_highest_filled_state_percent": {"Cl 3p": 37, "C 2p": 34, "S 3p": 18, "N 2p": 10, "the rest": 2}, "shares_of_the_lowest_empty_state_percent": {"S 3p": 56, "N 2p": 35, "Cl 3p": 5, "C 2p": 1, "the rest": 3}}, "structure": {"cell": {"a": 25.213, "b": 10.888, "c": 7.454, "beta": 104.16}, "sites": [["C", "4e", 0, 0.0756, 0.25], ["C", "8f", 0.1626, 0.3491, 0.6108], ["C", "8f", 0.1639, 0.1471, 0.2611], ["C", "8f", 0.1912, 0.2382, 0.1881], ["C", "8f", 0.1933, 0.0567, 0.3757], ["C", "8f", 0.2224, 0.3515, 0.6551], ["C", "8f", 0.25, 0.4426, 0.5814], ["C", "8f", 0.2479, 0.2389, 0.2293], ["H", "8f", 0.0163, 0.1309, 0.1545], ["H", "8f", 0.1196, 0.1475, 0.2285], ["H", "8f", 0.1679, 0.3088, 0.1002], ["H", "8f", 0.172, 0.0142, 0.9326], ["H", "8f", 0.2267, 0.5115, 0.4901], ["H", "8f", 0.2302, 0.1903, 0.8247], ["N", "8f", 0.1331, 0.4256, 0.4811], ["N", "8f", 0.1362, 0.2713, 0.6971], ["S", "8f", 0.069, 0.4131, 0.443], ["S", "8f", 0.071, 0.2779, 0.6348], ["Cl", "8f", 0.0451, 0.333, 0.0437], ["Cl", "8f", 0.0541, 0.0157, 0.8818]], "relaxed_in": "r²SCAN+rVV10", "starting_structure": "a measured one from the Crystallography Open Database"}, "ground_state": {"method": "r²SCAN+rVV10", "program": "our DFT code", "energy_above_hull_meV_per_atom": 326, "magnetic_order": "none"}, "notes_on_the_results": {"notes": ["What a shell has below the lowest energy that is counted, as in the 2s bands of N, O and F, is left out, so its count can be short. That limit may run through a band here, so the marks and centres of N 2p may depend on it.", "The remaining notes are on the crystal's structure and ground state.", "In our tests on crystals of molecules, so narrow a gap in r²SCAN+rVV10 was typically 25 to 40% narrower than HSE06's, which may itself be too narrow."]}, "run_times": {"this_property": ["Our DFT code, r²SCAN+rVV10 single point with density of states (78 atoms, 36 k-points, 288-point k-mesh for the density of states): 5.2 min on 16 vCPUs (Intel Xeon)."]}}